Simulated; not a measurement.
{"material": "amorphous Al₅₆B₂₂Y₂₂ oxide", "family": "silicate glasses and oxynitrides", "design": {"base": "Al", "second": "Y", "second_percent": 22, "third": "B", "third_percent": 22, "fourth": null, "fourth_percent": 0, "nitrogen": 0}, "nominal_atomic_percent": {"Al": 22.4, "B": 8.8, "O": 60.0, "Y": 8.8}, "method": "One cell of this glass, which learned potentials quenched from the melt and DFT then relaxed. One cell's values scatter about the glass's. Springs kept the hot anions from pairing. So fast a quench leaves more disorder than a real glass has, and the composition may really crystallise or unmix. VASP then calculated the cells in r²SCAN+rVV10 at one k-point, without spin. A learned potential proposes how the ions follow a strain or a field, and directions in which it slides are pinned. That can leave one cell's modulus a fifth too high. The moduli are Voigt's averages, an upper bound. Neighbours are counted within 1.32 times the cation's usual distance to its three nearest anions, and their means are over the cations. The mean bond length averages each kind of bond's median. The formation energy is from the elements' crystals and molecules, with no correction. The electrons' responses are plain r²SCAN's. The spectrum is of independent electrons on a finer mesh, with the empty bands raised by HSE06's shift. Tauc's line is fitted where α is 30,000 to 200,000 per cm, and no gap is given where it ends well below the cells' lowest transitions. The index is at 633 nm, from ε∞ in a finite field, with that spectrum's dispersion.", "check_against_measurements": {"summary": "Against measurements on dense films and bulk glasses of oxides and oxynitrides, this method's mean error, and its root-mean-square error in a change, were: density 1% low and 5% (45 cases); Young's modulus 18% low and 21% (29 cases); index 1% high and 3% (34 cases); dielectric constant κ 3% low and 37% (76 cases); Tauc gap 13% low and 23% (31 cases, and 1 with no value). Over amorphous materials of all sorts, they were 1% high and 2% for 50 bond lengths, and 1% high and 13% for 53 coordination numbers. No formation energy or thermal conductivity was compared.", "properties": {"density": {"bar": "met", "least_change_taken_as_resolved": "12%"}, "Young's modulus": {"bar": "missed, with an error in a change of 21% (23% among films), against a bar of 11% and 64% for predicting no change", "least_change_taken_as_resolved": "26%"}, "refractive index": {"bar": "missed, with an error in a change of 4.1% among films, against a bar of 3.5% and 19% for predicting no change", "least_change_taken_as_resolved": "7%"}, "dielectric constant κ": {"bar": "missed, with an error in a change of 37% (45% among films), against a bar of 15% and 90% for predicting no change", "least_change_taken_as_resolved": "57%"}, "Tauc gap": {"bar": "missed, with an error in a change of 23%, against a bar of 9% and 39% for predicting no change", "least_change_taken_as_resolved": "26%"}, "mean bond length": {"bar": "missed, with an error in a change of 2.7% among films, against a bar of 2% and 22% for predicting no change", "least_change_taken_as_resolved": "4%"}, "mean coordination number": {"bar": "missed, with an error in a change of 13% (15% among films), against a bar of 10% and 69% for predicting no change", "least_change_taken_as_resolved": "17%"}}}, "atoms_in_the_cell": {"Al": 22, "B": 9, "O": 60, "Y": 9}, "density_g_per_cm3": 3.699, "youngs_modulus_gpa": 133.548, "mean_coordination": 4.8, "mean_bond_length_angstrom": 1.924, "formation_energy_ev_per_atom": -3.258, "static_dielectric_constant": 10.241, "refractive_index": 1.751, "tauc_gap_ev": 6.272, "bulk_modulus_gpa": 117.158, "shear_modulus_gpa": 50.972, "electronic_dielectric_constant": 3.015, "hse06_gap_between_levels_at_gamma_ev": 5.869, "failures": [], "structure_from_the_learned_potential": {"cubic_cell_side_angstrom": 10.323, "positions_angstrom": {"Al": [[9.526, 3.093, 5.206], [5.802, 1.086, 2.942], [2.781, 4.959, 1.963], [7.396, 6.575, 9.53], [0.431, 6.838, 5.719], [3.322, 9.794, 1.792], [6.512, 3.934, 1.914], [4.699, 4.829, 9.818], [6.494, 9.315, 0.61], [10.086, 7.929, 9.637], [3.67, 9.938, 9.682], [0.624, 9.993, 1.551], [9.379, 8.688, 3.901], [3.532, 5.393, 5.081], [9.645, 1.032, 9.237], [1.689, 7.219, 1.066], [9.381, 5.226, 7.722], [4.949, 0.502, 5.707], [4.198, 2.476, 8.266], [1.295, 1.652, 6.851], [1.499, 3.433, 8.872], [3.875, 2.375, 0.695]], "B": [[5.924, 8.719, 4.336], [8.525, 0.455, 5.738], [8.231, 3.497, 9.907], [0.498, 9.29, 7.442], [8.016, 7.33, 1.913], [5.041, 3.124, 5.056], [1.068, 3.085, 1.419], [4.112, 8.751, 7.139], [5.32, 6.026, 7.287]], "O": [[8.459, 6.636, 0.814], [2.609, 2.585, 7.499], [9.637, 10.005, 2.846], [5.013, 5.889, 5.957], [3.647, 5.59, 3.338], [3.254, 0.254, 5.24], [2.251, 10.123, 0.386], [6.834, 0.401, 1.571], [6.796, 2.533, 2.883], [5.303, 9.36, 6.821], [9.956, 0.779, 0.586], [0.252, 2.848, 2.457], [8.25, 4.602, 9.099], [8.999, 4.293, 4.051], [8.018, 0.594, 7.019], [8.074, 3.666, 0.96], [6.597, 6.437, 7.645], [5.01, 3.674, 1.065], [0.212, 8.35, 1.024], [0.686, 3.484, 0.209], [8.981, 6.942, 8.639], [4.179, 1.1, 2.072], [4.701, 9.169, 0.638], [6.212, 3.644, 5.477], [1.209, 5.754, 1.985], [3.19, 3.536, 9.646], [6.589, 5.413, 2.83], [0.865, 2.444, 5.339], [1.004, 10.264, 6.7], [10.049, 9.546, 8.63], [2.836, 8.069, 2.111], [4.94, 1.891, 4.412], [3.515, 8.859, 8.373], [0.799, 4.899, 8.101], [0.543, 7.918, 4.384], [1.921, 0.015, 2.872], [5.533, 3.597, 8.685], [9.182, 6.264, 6.154], [6.108, 10.14, 4.353], [3.433, 7.954, 6.298], [2.486, 3.147, 1.823], [7.118, 8.564, 9.463], [4.348, 5.819, 8.241], [6.759, 7.867, 4.976], [6.916, 8.118, 1.865], [8.875, 3.775, 6.693], [8.26, 2.215, 9.381], [4.243, 1.257, 9.621], [3.762, 3.656, 5.116], [5.159, 1.639, 7.012], [6.002, 5.938, 0.075], [0.399, 2.031, 8.328], [8.687, 1.52, 4.884], [0.698, 7.97, 7.13], [3.448, 5.856, 0.621], [8.728, 7.19, 3.093], [1.35, 7.154, 9.668], [1.96, 5.945, 5.687], [4.777, 8.356, 3.68], [8.802, 9.456, 5.413]], "Y": [[7.477, 8.549, 7.149], [9.507, 5.075, 2.154], [4.989, 6.88, 1.948], [8.671, 1.529, 2.314], [2.379, 6.624, 7.919], [2.604, 8.659, 4.4], [2.571, 1.889, 3.966], [7.283, 5.586, 4.932], [7.073, 2.704, 7.418]]}}, "structure_relaxed_by_dft": {"cubic_cell_side_angstrom": 10.324, "positions_angstrom": {"Al": [[9.535, 3.096, 5.22], [5.802, 1.093, 2.946], [2.789, 4.954, 1.951], [7.415, 6.538, 9.534], [0.432, 6.837, 5.714], [3.32, 9.794, 1.799], [6.508, 3.945, 1.921], [4.696, 4.832, 9.818], [6.498, 9.317, 0.611], [10.076, 7.937, 9.637], [3.665, 9.937, 9.685], [0.613, 9.996, 1.55], [9.37, 8.685, 3.906], [3.53, 5.401, 5.072], [9.632, 1.031, 9.231], [1.679, 7.221, 1.061], [9.384, 5.233, 7.726], [4.952, 0.51, 5.705], [4.203, 2.478, 8.272], [1.309, 1.64, 6.848], [1.497, 3.423, 8.869], [3.881, 2.374, 0.699]], "B": [[5.929, 8.729, 4.333], [8.536, 0.454, 5.756], [8.222, 3.508, 9.91], [0.491, 9.283, 7.432], [8.015, 7.318, 1.916], [5.043, 3.133, 5.065], [1.072, 3.075, 1.412], [4.116, 8.751, 7.132], [5.327, 6.02, 7.281]], "O": [[8.462, 6.617, 0.817], [2.617, 2.566, 7.507], [9.623, 10.004, 2.848], [5.013, 5.896, 5.95], [3.648, 5.59, 3.329], [3.251, 0.264, 5.252], [2.245, 10.126, 0.388], [6.83, 0.404, 1.577], [6.794, 2.542, 2.89], [5.31, 9.363, 6.811], [9.944, 0.779, 0.582], [0.265, 2.838, 2.464], [8.238, 4.624, 9.106], [9.002, 4.285, 4.055], [8.027, 0.593, 7.042], [8.066, 3.674, 0.966], [6.607, 6.427, 7.641], [5.007, 3.683, 1.072], [0.2, 8.351, 1.025], [0.681, 3.459, 0.198], [8.987, 6.937, 8.636], [4.177, 1.098, 2.077], [4.7, 9.169, 0.639], [6.222, 3.65, 5.481], [1.214, 5.743, 1.965], [3.194, 3.534, 9.643], [6.587, 5.428, 2.833], [0.87, 2.449, 5.346], [1.001, 10.258, 6.69], [10.036, 9.541, 8.623], [2.825, 8.069, 2.106], [4.937, 1.9, 4.411], [3.526, 8.861, 8.372], [0.798, 4.895, 8.109], [0.54, 7.921, 4.38], [1.911, 0.019, 2.868], [5.54, 3.597, 8.695], [9.181, 6.264, 6.152], [6.117, 10.154, 4.357], [3.438, 7.948, 6.293], [2.491, 3.146, 1.811], [7.139, 8.562, 9.472], [4.353, 5.809, 8.239], [6.761, 7.871, 4.972], [6.921, 8.117, 1.861], [8.884, 3.778, 6.707], [8.262, 2.23, 9.378], [4.244, 1.257, 9.625], [3.762, 3.667, 5.129], [5.164, 1.648, 7.01], [6.002, 5.939, 0.074], [0.403, 2.015, 8.323], [8.693, 1.527, 4.907], [0.696, 7.96, 7.124], [3.448, 5.856, 0.602], [8.729, 7.183, 3.099], [1.345, 7.168, 9.664], [1.955, 5.937, 5.68], [4.773, 8.386, 3.67], [8.807, 9.453, 5.425]], "Y": [[7.487, 8.542, 7.163], [9.514, 5.068, 2.162], [4.98, 6.897, 1.934], [8.67, 1.54, 2.321], [2.379, 6.611, 7.928], [2.594, 8.672, 4.409], [2.566, 1.897, 3.958], [7.285, 5.594, 4.937], [7.074, 2.708, 7.414]]}}, "run_times": ["melt and quench on the learned potential PET-MAD-S 1.6, 6 runs (100 atoms): 3,457 to 5,034 s each on 4 vCPUs (Intel Xeon).", "r²SCAN+rVV10 relaxation in VASP, 6 runs (100 atoms): 209 to 569 s each on 16 vCPUs (AMD EPYC, Intel Xeon).", "r²SCAN response to a field in VASP, 4 runs (100 atoms): 578 to 1,322 s each on 16 vCPUs (AMD EPYC, Intel Xeon).", "r²SCAN+rVV10 force constants in VASP, 4 runs (100 atoms): 313 to 445 s each on 16 vCPUs (AMD EPYC, Intel Xeon).", "r²SCAN+rVV10 elastic constants in VASP, 5 runs (100 atoms): 629 to 952 s each on 16 vCPUs (AMD EPYC, Intel Xeon).", "HSE06 levels in VASP, 4 runs (100 atoms): 170 to 250 s each on 16 vCPUs (AMD EPYC).", "r²SCAN optical spectrum in VASP, 4 runs (100 atoms): 518 to 638 s each on 16 vCPUs (AMD EPYC).", "r²SCAN+rVV10 elastic constants in VASP, with no result: 555 s on 16 vCPUs (AMD EPYC)."]}